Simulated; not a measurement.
{"property": "how strain changes a point defect's energies", "host": "θ-phase CuAl2", "formula": "CuAl2", "defect": "In on a site of Cu", "symbol": "In_Cu", "method": "Plane-wave PAW DFT, in a supercell of 96 sites with 6×6×6 k-points, Methfessel–Paxton smearing of 0.2 eV and the defect's own symmetry, at 0 K and without vibrations, dispersion or spin–orbit coupling. It started on that site and was rattled and relaxed, and no other site was searched. PBEsol relaxed the atoms to 0.005 eV/Å without strain, and to 0.01 at each strain of the series. r²SCAN and RPBE each moved the atoms again, without strain. Each method has its own lattice and elastic constants, and its cutoff's middle is 390 eV in PBEsol, 450 eV in r²SCAN and 390 eV in RPBE. Each relaxed cell was searched for lower electronic states of that symmetry. A strained one starts from the unstrained structure and magnetic order, so another form may come lower under strain. Dipoles come from the stress less the perfect supercell's, averaged over the defect's own symmetry.", "known_error": "On about 4×4×4 k-points the main method (PBEsol, or RPBE in Fe, Co and Ni) missed 63 measured volumes of solutes and vacancies in elemental metals by just over 25% of their mean size on average, with every clear sign right, which narrowly fails a mark that was set beforehand. It was worst in iron and for both vacancies that were checked, whose contractions came out about twice the measured ones. No compound was checked. The series' departures from straight lines depend on the k-mesh, and are unsure.", "definitions": "Strain and stress are positive in tension. The conventional cell's a lies along x and its b in the plane of x and y, and tensors are listed as xx, yy, zz, yz, xz and xy. The elastic dipole is minus the formation energy's slope in the strain, with the atoms' chemical potentials fixed. The relaxation volume is that energy's slope in the pressure, where 1 Å³ is 6.24 meV/GPa. It's the crystal's change of volume at a fixed number of sites. An atom's listed neighbours are only its nearest, and may leave out bonds that are over about a tenth longer. Under biaxial strain the crystal is a film on the named plane with a free face, and under uniaxial stress a bar along the named direction with free sides, both by linear elasticity.", "notes": ["In this host the slopes under biaxial strain or uniaxial stress may depend on the k-mesh. In three of eight repeats on a finer k-mesh in non-cubic metals, a single defect's slope under biaxial strain or uniaxial stress moved by 12 to 17%, while its volume held."], "host_crystal": {"space_group": "I4/mcm", "a_b_c_Å": {"PBEsol": [5.999, 5.999, 4.818], "r²SCAN": [6.001, 6.001, 4.8], "RPBE": [6.107, 6.107, 4.913]}, "volume_per_atom_Å3": {"PBEsol": 14.45, "r²SCAN": 14.4, "RPBE": 15.27}, "bulk_modulus_GPa": {"PBEsol": 109, "r²SCAN": 114, "RPBE": 94}, "elastic_constants_in_PBEsol_GPa": {"C11": 186, "C12": 78, "C13": 65, "C33": 194, "C44": 33, "C66": 54}}, "structure_in_PBEsol": {"point_group_within_0.04_Å": "422", "in_words": "One In has 2 Cu at 2.46 Å and 8 Al at 2.76 Å, and lies on a site of Cu, which in the perfect crystal has 10 neighbours at a mean 2.53 Å.", "nearest_atoms_Å": ["In 0.00 0.00 0.00", "Cu 0.00 0.00 2.46", "Cu 0.00 0.00 -2.46", "Al 2.21 -1.00 1.31", "Al 2.21 1.00 -1.31", "Al 1.00 2.21 1.31", "Al -2.21 1.00 1.31", "Al -1.00 -2.21 1.31", "Al 1.00 -2.21 -1.31", "Al -1.00 2.21 -1.31", "Al -2.21 -1.00 -1.31"]}, "Bader_charges_and_volumes_in_PBEsol": "In -1.17 e and 23.8 Å³; the perfect host's Al +0.90 e and 11.9 Å³; the perfect host's Cu -1.81 e and 19.5 Å³", "elastic_dipole_eV": {"PBEsol": [10.6, 10.6, 14.1, 0.0, 0.0, 0.0], "r²SCAN": [11.5, 11.5, 15.3, 0.0, 0.0, 0.0], "RPBE": [9.9, 9.9, 13.3, 0.0, 0.0, 0.0]}, "relaxation_volume_Å3": {"PBEsol": 17.4, "r²SCAN": 18.0, "RPBE": 18.8}, "slopes_of_the_formation_energy": {"meV_per_%_of_biaxial_strain": {"(0 0 1)": {"PBEsol": -119, "r²SCAN": -126, "RPBE": -112}}, "meV_per_%_of_strain_under_uniaxial_stress": {"[1 0 0]": {"PBEsol": -39, "r²SCAN": -40, "RPBE": -36}}}, "agreement_of_the_methods": "Each of the defect's volumes and slopes has 3 methods. Of the 3 that aren't close to zero, they agree on every sign, and their range is a median 9% of the largest size.", "series_in_PBEsol": {"hydrostatic_pressure": {"volume_change_%": [-1.5, 0.0, 1.5], "pressure_GPa": [1.69, 0.0, -1.58], "defect": {"change_in_formation_energy_meV": [180, 0, -174], "mean_distance_from_In_to_its_2_nearest_Cu_Å": [2.452, 2.465, 2.478]}}, "biaxial_strain_on_(0 0 1)": {"strain_%": [-2.0, -1.0, 0.0, 1.0, 2.0], "stress_GPa": [-4.53, -2.26, 0.0, 2.13, 4.16], "volume_change_per_unit_strain": 1.33, "defect": {"change_in_formation_energy_meV": [288, 130, 0, -112, -221], "mean_distance_from_In_to_its_2_nearest_Cu_Å": [2.493, 2.479, 2.465, 2.451, 2.437]}}, "uniaxial_stress_along_[1 0 0]": {"strain_%": [-1.0, 0.0, 1.0], "stress_GPa": [-1.43, 0.0, 1.45], "volume_change_per_unit_strain": 0.44, "defect": {"change_in_formation_energy_meV": [42, 0, -35], "mean_distance_from_In_to_its_2_nearest_Cu_Å": [2.47, 2.465, 2.46]}}}, "run_times": ["PBEsol relaxation, in the DFT code (96 atoms): 17 s on 32 vCPUs (Intel Xeon).", "PBEsol relaxation and search for lower states of the perfect supercell, in the DFT code (96 atoms): 37 s on 32 vCPUs (AMD EPYC).", "PBEsol relaxation and search for lower states, in the DFT code (96 atoms): 124 s on 32 vCPUs (Intel Xeon).", "PBEsol relaxations and searches for lower states under strain of the perfect supercell, in the DFT code, 3 runs (96 atoms): 70 to 139 s each on 32 vCPUs (AMD EPYC).", "PBEsol relaxations and searches for lower states under strain, in the DFT code, 3 runs (96 atoms): 273 to 343 s each on 32 vCPUs (AMD EPYC, Intel Xeon).", "r²SCAN relaxation and search for lower states of the perfect supercell, in the DFT code (96 atoms): 51 s on 32 vCPUs (AMD EPYC).", "r²SCAN relaxation and search for lower states, in the DFT code (96 atoms): 283 s on 32 vCPUs (Intel Xeon).", "RPBE relaxation and search for lower states of the perfect supercell, in the DFT code (96 atoms): 33 s on 32 vCPUs (AMD EPYC).", "RPBE relaxation and search for lower states, in the DFT code (96 atoms): 181 s on 32 vCPUs (Intel Xeon)."]}